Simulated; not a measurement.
{"formula": "Ni4GaSi", "space_group": "Pmc2_1", "property": "optical response and colour of a metal", "method": {"name": "r²SCAN", "program": "dft", "known_error": "In our tests on 21 metals, its reflectance near 633 nm missed the measured one by 4 percentage points in the median, but by 19 to 28 in copper, TiN and AuAl₂, and in an earlier test by 38 in VN."}, "notes": ["The spectrum is that of independent particles, without local fields or spin–orbit coupling. The free electrons' damping isn't calculated, but taken as 0.1 eV. The transitions between bands are smeared by 0.1 eV, and their lifetimes, which would smooth peaks and dips, are left out.", "A reflectance is a flat surface's at normal incidence, and the colour is that of its mirror reflection in daylight. They and ε are means over polarisations. The film is free-standing and has that mean ε, and the sunlight is AM1.5G. The sphere is far smaller than the wavelength, and a value for a range is a mean over photon energy.", "The lowest plasmon is taken as the first energy at which ε₁ rises through zero with an ε₂ under 2, or under 5 if that zero is sharp. The strongest peak of energy loss can lie far higher. Over 8 eV ε₁ often grazes zero, so the plasmon can be many eV wide, and another zero could have counted. Its energy hasn't been tested against measurement."], "values": {"unscreened_plasma_energy_of_free_electrons_eV": 2.94, "least_unscreened_plasma_energy_over_polarisations_eV": 2.44, "polarisation_of_plasmon_and_onset": "along a", "lowest_plasmon_eV": 19.31, "interband_onset_eV": null, "reflectance_percent": {"450 nm": 46, "550 nm": 55, "633 nm": 60, "650 nm": 61}, "permittivity_at_633_nm": {"ε1": -6.2, "ε2": 17}, "interband_ε2": {"0.5 eV": 61, "0.75 eV": 79, "1 eV": 55, "1.25 eV": 33, "1.5 eV": 25, "2 eV": 16, "3 eV": 9.5, "5 eV": 9.3}, "plasmonic_quality_−ε1/ε2_at_633_nm": 0.37, "colour_CIELAB": {"L*": 79, "a*": 0, "b*": 9, "C*": 9}, "sunlight_absorbed_by_an_opaque_piece_percent": 40, "daylight_through_a_10_nm_film_percent": 30, "width_of_hyperbolic_range_eV": 0.0, "absorption_of_a_small_sphere_in_water_um2_per_um3": {"400 to 700 nm": 21, "700 to 1350 nm": 4.6}, "mean_interband_ε2_from_800_to_2500_nm": 52}, "structure": {"cell": {"a": 3.726, "b": 7.174, "c": 4.945}, "sites": [["Ni", "2a", 0, 0.0361, 0], ["Ni", "2a", 0, 0.3029, 0.3729], ["Ni", "2b", 0.5, 0.1754, 0.7039], ["Ni", "2b", 0.5, 0.4655, 0.1107], ["Ga", "2a", 0, 0.3617, 0.8474], ["Si", "2b", 0.5, 0.1435, 0.24]], "relaxed_in": "r²SCAN", "starting_structure": "a guess, made by putting other elements into another crystal's structure, and relaxing or resizing it with learned potentials"}, "ground_state": {"method": "r²SCAN", "program": "dft", "energy_above_hull_meV_per_atom": 0, "magnetic_order": "none"}, "notes_on_the_results": {"notes": ["The free electrons' plasma energy is 2.94 eV (3.6 along a, 2.6 along b and 2.4 along c). The plasmon is given for light polarised along a, where the crystal conducts best. That polarisation's ε₁ first rises through zero at 0.50 eV, but with an ε₂ of 70 that is too damped to count as a plasmon. The lowest zero that is sharp, or has little loss, is the plasmon at 19.31 eV.", "Up to 8 eV, the mean ε₂ of the transitions between bands has local peaks of 80 at 0.7 eV and 9.4 at 5.8 eV. For light polarised along a, the ε₂ of the transitions between bands is already over 1 at 0.3 eV, the lowest energy that is looked at, so no onset is given. A clear window, in which it stays under 1 just above the plasmon, is looked for only where the plasmon lies under 5 eV.", "At 633 nm, depending on the polarisation, it reflects 56% along a, 65% along b and 58% along c, a contrast of 9 points.", "The absorption of a small sphere of it in water has no strong, clear peak between 0.5 and 5 eV. The sphere's plasmon needs ε₁ near −3.5 and a small ε₂.", "From 6.31 eV to 7.00 eV, ε₁ is negative for one polarisation and positive for another, and that is the widest of several such stretches. But to count as hyperbolic it has to be larger in size than ε₂ in both, and no such range is 0.05 eV wide. Within that stretch it comes nearest at 6.88 eV, where ε is 0.35 + 7.7i along a, −0.38 + 8.0i along b and −1.1 + 8.3i along c."]}, "run_times": {"this_property": ["r²SCAN single point with independent-particle optics (12 atoms, 480 k-points, 240-point k-mesh for the optics, 174 bands, k·p interpolation between the k-points): 2.7 min on 4 vCPUs (AMD EPYC)."]}}